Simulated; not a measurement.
{"formula": "LuPuO4", "space_group": "P4/mmm", "property": "orbital make-up of the electronic states", "method": {"name": "r²SCAN+U (U = 1 eV on Pu), with Löwdin's projections of the states", "program": "dft", "known_error": "We haven't tested it with a U on an f shell, and without a U another choice of orbitals often changes a share by 10 to 60% of itself, and typically moves a centre by 0.1 eV, or by 0.3 for an early metal's d and 0.7 for a metal's p."}, "notes": ["The DFT code projects the states on free atoms' orbitals, made orthogonal by Löwdin's method, and our own script averages over energy, so counts and shares are approximate.", "A shell's centre is the mean energy of the middle 80% of its filled states, over all its element's atoms, and its marks are the means around their 10% and 90% points. Its count includes its share of the bonds, so a formally empty shell has one too.", "What a shell has below the lowest energy that is counted, as in the 2s bands of N, O and F, is left out, so its count can be short.", "Energies are from the valence-band top, and states are counted down to −12 eV. A shell may have gaps between its marks, so its centre is a mean and needn't be a level. Weight in a distant band can pull a mark far out, and the centre too.", "The U lowers the filled states of the shell that it acts on and raises the empty ones, so these figures depend on its size.", "In reality the 5f states of Pu are much changed by spin–orbit coupling and by correlation, which are left out, so their figures are only a rough guide.", "The shares of the highest filled and the lowest empty state are means over any states that are degenerate with them. Those within 0.3 eV can differ, since a flatter band nearby can outweigh that state.", "The rest of the states lies in shells that aren't named, such as most elements' outer s, or in no orbital, as between the atoms. Most metals' empty p shells aren't projected on, so their neighbours' counts and shares take in part of that weight.", "The d shells of Lu and Pu are wide enough to take in part of the neighbours' states, so their weight in the filled states can be too high.", "r²SCAN puts Lu's filled 4f levels too high, so their centre is too shallow, and their share of the highest filled states can be too high.", "These states are calculated without spin–orbit coupling, which would split Lu 4f.", "The remaining notes are on the crystal's structure and ground state.", "r²SCAN+U can choose the wrong magnetic order, or give one to a crystal that really has none."], "caution": "The crystal's structure or ground state is in some doubt; see the notes after the results.", "values": {"filled_shells": {"Lu 5d": {"electrons_per_atom": 1.1, "centre_eV": -3.5, "lower_mark_eV": -4.8, "upper_mark_eV": -1.5}, "Lu 4f": {"electrons_per_atom": 14.0, "centre_eV": -2.31, "lower_mark_eV": -2.8, "upper_mark_eV": -1.7}, "Pu 6d": {"electrons_per_atom": 1.4, "centre_eV": -4.09, "lower_mark_eV": -5.0, "upper_mark_eV": -2.1}, "Pu 5f": {"electrons_per_atom": 4.6, "centre_eV": -2.02, "lower_mark_eV": -3.9, "upper_mark_eV": -1.0}, "O 2p": {"electrons_per_atom": 4.7, "centre_eV": -2.83, "lower_mark_eV": -4.6, "upper_mark_eV": -1.1}}, "shares_within_0.3_eV_of_the_valence_band_top_percent": {"O 2p": 83, "Lu 4f": 15, "Lu 5d": 1, "the rest": 1}, "shares_within_0.3_eV_of_the_conduction_band_bottom_percent": {"Pu 5f": 89, "O 2p": 7, "Lu 5d": 1, "Pu 6d": 1, "the rest": 3}, "shares_of_the_highest_filled_state_percent": {"O 2p": 87, "Lu 4f": 13, "the rest": 1}, "shares_of_the_lowest_empty_state_percent": {"Pu 5f": 96, "Lu 5d": 4, "the rest": 1}, "other_spins_edge_below_the_valence_band_top_eV": 0.07, "other_spins_edge_above_the_conduction_band_bottom_eV": 1.29, "top_and_bottom_have_opposite_spins": false}, "structure": {"cell": {"a": 3.724, "c": 5.267}, "sites": [["Lu", "1a", 0, 0, 0], ["Pu", "1d", 0.5, 0.5, 0.5], ["O", "4i", 0, 0.5, 0.2575]], "relaxed_in": "r²SCAN+U (U = 1 eV on Pu)", "starting_structure": "a calculated one, made by putting other elements into a structure from the Materials Project or the Crystallography Open Database and relaxing it with the learned potential PET-OMat"}, "ground_state": {"method": "r²SCAN+U", "program": "dft", "energy_above_hull_meV_per_atom": 1, "magnetic_order": "ferromagnetic", "kind_of_order_is_decided_in_this_method": false}, "notes_on_the_results": {"notes": ["The remaining notes are on the crystal's structure and ground state.", "The ground state's moments on plutonium are the spins alone, without the orbital moments that spin–orbit coupling brings. The real moments on plutonium, and their order, may be quite different, or they may vanish.", "The magnetic order is undecided, since the lowest states are too close to rank with confidence.", "The gap depends on the order: in r²SCAN+U and on the same k-points, another state, with opposed spins and no net moment, has a gap that is 0.16 eV wider.", "The electrons with a U may settle in several states, and this is the lowest that a search found in this cell."]}, "run_times": {"this_property": ["r²SCAN+U single point with density of states (6 atoms, 384 k-points, 2,475-point k-mesh for the density of states, spin-polarised): 23 s on 16 vCPUs (Intel Xeon)."]}}